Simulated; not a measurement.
{"formula": "Cs3LuV2O8", "space_group": "P2_1/m", "property": "relaxed structure and formation energy", "method": {"name": "r²SCAN", "program": "dft", "known_error": "On oxides and halides in our tests, it missed measured formation enthalpies by 0.07 eV per atom and volumes by 1% on average. Its competing phases and elements may have used any of our builds. Put on one zero, their energies agreed within 0.13 meV per atom in nine of ten, but about one magnetic run in fifty ended in another state."}, "notes": ["A learned potential took the relaxation's first steps, and DFT finished it. No distortion of lower symmetry was looked for, except any that an order of spins or orbitals brings, so the crystal may be unstable against one.", "The hull is built from a list of measured and predicted phases of these elements, in the same method. Most of those were relaxed by a learned potential and then loosely by DFT, which in a few left the potential's cell as it was.", "In our tests the cohesive energies of 22 transition metals missed by 0.4 eV per atom on average, and a compound carries its elements' errors in proportion.", "A label such as Cs1 counts that element's sites, in the structure's order.", "The formation energy is relative to bcc Cs, hcp Lu (ferromagnetic in r²SCAN, unlike the real metal; the moments lower that metal by about 25 meV per Lu atom), bcc V and O₂ molecules.", "Our list of phases has no other structure of this formula, so none was compared.", "In a chromate or an alkali metal's vanadate, the gap in r²SCAN can be too wide, as four were by 15 to 23% in our tests."], "values": {"formation_energy_eV_per_atom": -2.786, "energy_above_hull_meV_per_atom": 0, "cohesive_energy_eV_per_atom": 5.53, "band_gap_eV": 3.74, "gap_is_direct": false, "least_direct_gap_eV": 3.8, "density_g_per_cm3": 5.08, "volume_Å3_per_atom": 18.77, "magnetic_order": "none", "dimensions_of_bonding": 3, "is_polar": false, "nearest_neighbours_Å": {"V–O": 1.66, "Lu–O": 2.21, "Cs–O": 2.93}, "neighbours": {"Cs1": "12 O at 3.24 to 3.97 Å", "Cs2": "7 O at 2.93 to 3.11 Å [2 more O at 3.55 Å]", "Cs3": "9 O (7 at 2.95 to 3.12 and 2 at 3.52 to 3.53 Å) and 3 V (1 at 3.42 and 2 at 3.48 Å) [4 more O at 3.65 to 3.74 Å]", "Lu": "6 O (2 at 2.21, 1 at 2.22 and 3 at 2.23 Å) [LuO₆ octahedron]", "V1 and V2": "4 O at 1.66 to 1.74 Å [VO₄ tetrahedron]", "O1": "1 V at 1.66 Å and 4 Cs (1 at 2.95, 1 at 3.24 and 2 at 3.57 Å)", "O2": "1 V at 1.74 Å, 1 Lu at 2.23 Å and 4 Cs (2 at 3.11, 1 at 3.42 and 1 at 3.53 Å)", "O3 and O5": "1 V at 1.73 to 1.74 Å, 1 Lu at 2.22 to 2.23 Å and 3 Cs at 3.08 to 3.42 Å", "O4": "1 V at 1.66 Å and 7 Cs (1 at 2.93 and 6 at 3.50 to 3.97 Å)", "O6": "1 V at 1.73 Å, 1 Lu at 2.21 Å and 4 Cs (2 at 3.11 to 3.12 and 2 at 3.55 to 3.57 Å)"}, "shortest_distances_of_other_pairs_Å": {"Lu–V": 3.86, "Cs–Lu": 3.98}, "lowest_mixture_of_other_formulas": [{"formula": "Cs4V2O7", "space_group": "C2/m", "share_of_atoms": 0.696, "formation_energy_eV_per_atom": -2.471, "structure_is_by_analogy": true}, {"formula": "LuVO4", "space_group": "I4_1/amd", "share_of_atoms": 0.214, "formation_energy_eV_per_atom": -3.248, "structure_is_from": "the Materials Project"}, {"formula": "Lu2O3", "space_group": "Ia-3", "share_of_atoms": 0.089, "formation_energy_eV_per_atom": -3.86, "structure_is_from": "the Materials Project"}], "energy_above_that_mixture_meV_per_atom": -25}, "structure": {"cell": {"a": 8.35, "b": 6.029, "c": 10.439, "beta": 90.35}, "sites": [["Cs", "2e", 0.0049, 0.25, 0.2365], ["Cs", "2e", 0.2569, 0.25, 0.5821], ["Cs", "2e", 0.731, 0.25, 0.9139], ["Lu", "2e", 0.5115, 0.25, 0.2514], ["V", "2e", 0.2819, 0.25, 0.9203], ["V", "2e", 0.7104, 0.25, 0.5865], ["O", "2e", 0.0836, 0.25, 0.9326], ["O", "2e", 0.3603, 0.25, 0.0748], ["O", "2e", 0.6692, 0.25, 0.4234], ["O", "2e", 0.9077, 0.25, 0.6084], ["O", "4f", 0.3392, 0.0133, 0.838], ["O", "4f", 0.3654, 0.5133, 0.3414]], "relaxed_in": "r²SCAN", "before_relaxation": {"source": "a guess, made by putting other elements into another crystal's structure, and relaxing or resizing it with learned potentials", "space_group": "P2_1/m", "cell": {"a": 8.45, "b": 6.008, "c": 10.422, "beta": 90.26}, "sites": [["Cs", "2e", 0.0032, 0.25, 0.2387], ["Cs", "2e", 0.2566, 0.25, 0.581], ["Cs", "2e", 0.7391, 0.25, 0.9165], ["Lu", "2e", 0.5078, 0.25, 0.2511], ["V", "2e", 0.2876, 0.25, 0.9179], ["V", "2e", 0.7091, 0.25, 0.5869], ["O", "2e", 0.0897, 0.25, 0.9298], ["O", "2e", 0.3666, 0.25, 0.0733], ["O", "2e", 0.6537, 0.25, 0.426], ["O", "2e", 0.9076, 0.25, 0.5974], ["O", "4f", 0.3439, 0.0108, 0.8359], ["O", "4f", 0.3607, 0.5113, 0.3375]]}}, "notes_on_the_results": {"notes": ["Through its 6 O, Lu shares corners with 6 V. Through its 4 O, each V shares corners with 3 Lu. That count leaves out Cs.", "No moments survive from a start with parallel spins.", "The band gap is indirect, from a point near k = (0, 0.33, 0) to Γ. The least direct gap lies at Γ. Here k is in the reciprocal axes of the conventional cell."]}, "run_times": {"relaxation_and_ground_state": ["The learned potential PET-OMat, first guess at the structure, which DFT may not use (28 atoms): 9 s on 4 vCPUs (AMD EPYC).", "r²SCAN single point, 2 runs (28 atoms): 16 s (18 k-points, spin-polarised) and 19 s (72 k-points) on 16 vCPUs (Intel Xeon).", "r²SCAN relaxation (28 atoms, 18 k-points, 7 steps): 20 s on 16 vCPUs (Intel Xeon).", "r²SCAN single point with band energies, 3 runs (28 atoms, 18 k-points): from 13 s (bands at 8 k-points) to 21 s (bands at 56 k-points) on 16 vCPUs (Intel Xeon), summing to 50 s.", "Together these used 29 vCPU-minutes."]}}